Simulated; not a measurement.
{"material": "amorphous SiO₂/largely crystalline HfO₂ with an oxide layer of 50% Al and 50% Ca", "family": "dipole layers between amorphous silica and largely crystalline hafnia", "design": {"dopant": "Ca", "codopant": "Al", "share": 50}, "added_cations_1e14_per_cm2": {"Al": 3.63, "Ca": 3.63}, "method": "Learned potentials made this structure. NEP89 quenched the two films, and PET-MAD relaxed them, and then, with every mass set to 25 u, melted the middle of the stack at 5000 K, held it at 3200 K for 4.5 ps, cooled it to 1400 K in 9 ps and then to 100 K, and relaxed it. r²SCAN at 500 eV (PAW, Γ point, dipole correction) then relaxed it for up to 12 steps, towards 0.12 eV/Å. Atoms tagged 0 stayed where the potentials put them, and those tagged 2 moved as one body. The undoped stacks' and crystalline oxides' values were calculated beforehand in the DFT code, with the same PAW files. A threshold shift is the vacuum step of a blank, which is the same stack with a layer of HfO₂, less this stack's.", "check_against_measurements": "This method missed its check: for six elements, differences between mean shifts were 0.32 V off, where 0.25 was allowed and predicting no change gives 0.44. That supports a large change's direction, and not its size. The other quantities are unchecked. Measured with Al alone, in other stacks: +40 mV for each 10¹⁴/cm² (Suarez-Segovia et al., IEEE Electron Device Letters), and +0.12 V for 0.56 nm of its oxide (Zheng et al., IEEE Transactions on Electron Devices, 2022). No measured shift was compared for Ca.", "limits": "There is no silicon channel, gate metal or fixed charge, and the layer was put at the interface by hand. The potentials have no explicit long-range electrostatics. PET-MAD's energies favour large dipoles more than r²SCAN's do, so it probably exaggerates differences between layers. The slab's free faces can set its gap. The melt's height is fixed by an assumed volume for each oxide, which the added thickness mostly repeats.", "note": "This is one small glass. Its step scatters from glass to glass by 0.6 to 1.2 V, depending on the layer, so only the mean of many is a prediction. A state's shares are as the DFT code divides it among the atoms, and another division would give other shares.", "zero_of_the_shifts": "The blank only adds HfO₂ to HfO₂, which should shift nothing, yet its vacuum step lies 0.26 ± 0.05 V from that of the stack with no layer, for an unknown cause. So the zero of these shifts is unsure by about that much, and those from the blank were mostly more negative than the measured ones.", "threshold_shift_of_all_cells_V": {"mean": -0.407, "standard_error": 0.08, "cells": 128, "mean_from_the_stack_with_no_layer": -0.143}, "r2SCAN": {"vacuum_step_hafnia_less_silica_eV": -2.085, "slab_gap_eV": 3.53, "highest_filled_state_shares": {"Si": 0.05, "O": 0.94, "Hf": 0.0, "Ca": 0.01, "Al": 0.0}, "lowest_empty_state_shares": {"Si": 0.0, "O": 0.4, "Hf": 0.6, "Ca": 0.0, "Al": 0.0}, "threshold_shift_V": 0.681, "largest_force_left_eV_per_angstrom": 0.379, "dopants": {"Al": {"effective_coordination_number": 3.94, "oxygen_bond_angstrom": 1.758, "share_of_its_oxygens_on_Si": 0.38, "share_of_its_oxygens_on_Hf": 0.62}, "Ca": {"effective_coordination_number": 4.67, "oxygen_bond_angstrom": 2.363, "share_of_its_oxygens_on_Si": 0.47, "share_of_its_oxygens_on_Hf": 0.59}}, "Si_O_Si_bridges": 43, "oxygens_on_one_Si": 10, "O_O_bonds": 0}, "structure_from_the_learned_potentials": {"cell_angstrom": [10.5, 10.5, 28.0], "elements": "Si O Si O O Si Si O Si O O O O Si O Si O O O O Si O Si O O Si Si Si O O O O Si O O Si O O O Si O O O Si O Si O O O O O O O Si Si O O O O O O O Si Si Si O Si O O Si O O O Hf O O O Hf Hf O Hf O O O O O O O O O O Hf O O O Hf O O O Hf O O O O O Hf O O O Hf O Hf O Hf Hf O Hf O O O O O Hf Hf O Hf Hf O O O Hf O Hf Hf O O Hf O O O Hf O Hf Hf O O Ca Al O O Al Al O O O Ca O Ca O Ca O Al", "tags": "000011000110111111111010000111101010110101001101010011001110000000001100122111212212122122211111112122112221221221221211122211112212211221222111111111111111111111", "positions_angstrom": [[4.75, 7.036, 8.521], [2.42, 5.132, 5.776], [0.911, 1.338, 6.04], [9.968, 1.146, 5.271], [8.116, 1.53, 11.793], [7.288, 5.649, 9.25], [4.015, 5.354, 6.153], [6.361, 6.863, 8.731], [9.177, 10.267, 5.704], [10.213, 7.689, 9.696], [6.714, 9.633, 11.584], [8.077, 5.046, 7.874], [2.728, 1.559, 11.171], [6.757, 8.446, 12.744], [6.406, 4.82, 10.406], [0.062, 7.052, 13.65], [2.286, 4.053, 10.359], [9.464, 6.322, 14.565], [4.433, 1.006, 9.2], [2.025, 8.842, 9.394], [1.482, 4.826, 9.189], [4.184, 5.686, 7.762], [3.042, 8.403, 10.623], [8.884, 2.545, 7.986], [4.571, 6.675, 5.365], [6.017, 2.934, 6.128], [1.333, 4.062, 6.369], [6.831, 0.709, 11.239], [2.368, 7.902, 11.939], [8.037, 4.763, 12.562], [6.406, 6.893, 12.324], [9.097, 10.41, 7.344], [1.86, 2.903, 11.404], [2.568, 8.235, 5.384], [3.889, 9.746, 11.079], [8.727, 3.839, 7.013], [10.135, 0.33, 12.64], [6.973, 0.956, 9.643], [7.56, 3.459, 5.924], [9.87, 6.36, 10.571], [10.188, 4.301, 6.376], [5.476, 4.571, 13.061], [1.618, 2.688, 5.534], [0.97, 7.788, 8.737], [1.778, 6.352, 8.755], [9.72, 1.275, 11.402], [4.386, 8.223, 7.461], [0.273, 2.542, 11.459], [6.209, 0.022, 7.38], [9.772, 0.798, 9.828], [0.701, 8.116, 7.202], [10.209, 9.089, 5.184], [10.492, 5.014, 9.859], [4.064, 0.788, 10.745], [6.171, 10.5, 5.75], [0.667, 1.459, 7.64], [8.309, 6.305, 10.3], [5.345, 1.346, 11.69], [4.126, 7.364, 9.958], [5.818, 1.536, 5.289], [7.659, 10.104, 5.174], [1.819, 3.884, 7.89], [4.148, 8.184, 5.838], [5.887, 1.155, 8.49], [1.2, 8.951, 5.898], [4.926, 4.071, 5.736], [9.696, 1.158, 8.23], [5.078, 9.391, 5.249], [10.31, 6.549, 12.102], [6.576, 5.222, 12.036], [1.77, 10.483, 5.91], [5.759, 2.565, 7.699], [4.464, 7.478, 18.583], [4.433, 2.382, 22.401], [0.432, 9.386, 20.813], [4.011, 2.169, 17.596], [3.78, 9.856, 17.979], [5.53, 9.325, 18.682], [7.099, 7.632, 21.299], [2.002, 5.945, 17.231], [4.435, 5.88, 22.4], [3.29, 0.632, 22.823], [6.846, 2.272, 17.141], [5.732, 7.63, 22.771], [3.157, 3.873, 15.388], [0.435, 5.884, 20.813], [5.683, 9.384, 20.815], [10.39, 3.823, 14.307], [0.48, 4.132, 22.768], [8.209, 2.382, 21.01], [8.211, 5.882, 21.008], [3.138, 4.06, 17.464], [6.915, 7.731, 19.159], [9.354, 2.298, 16.91], [1.541, 2.414, 16.997], [5.676, 5.83, 18.587], [8.821, 9.12, 17.492], [1.467, 0.657, 19.125], [8.539, 4.132, 22.821], [0.606, 5.828, 18.735], [5.68, 2.383, 20.814], [3.291, 7.633, 22.822], [3.814, 8.364, 15.715], [1.66, 7.713, 19.195], [0.43, 2.381, 20.81], [9.684, 2.381, 22.398], [3.288, 4.133, 22.826], [8.845, 0.205, 15.2], [5.73, 4.131, 22.77], [9.687, 9.381, 22.401], [6.973, 4.09, 19.037], [9.684, 5.881, 22.398], [0.483, 0.633, 22.77], [8.094, 3.932, 17.183], [1.848, 4.132, 21.297], [2.961, 9.383, 21.011], [2.767, 0.687, 16.664], [5.683, 5.882, 20.813], [1.388, 9.351, 17.114], [9.486, 0.642, 18.678], [1.695, 4.036, 19.135], [8.541, 0.634, 22.825], [4.435, 9.382, 22.4], [7.098, 0.632, 21.3], [4.786, 5.307, 16.862], [0.126, 9.386, 18.67], [1.71, 4.557, 14.29], [7.395, 6.092, 17.285], [2.958, 2.383, 21.012], [2.962, 5.881, 21.011], [5.608, 2.469, 18.722], [5.731, 0.634, 22.772], [1.847, 0.631, 21.296], [2.853, 7.924, 17.416], [4.439, 4.214, 19.055], [8.21, 9.382, 21.017], [1.849, 7.632, 21.297], [6.554, 0.595, 19.126], [8.54, 7.629, 22.825], [0.482, 7.633, 22.769], [7.097, 4.132, 21.297], [9.781, 4.379, 18.266], [8.126, 0.513, 17.061], [0.283, 2.3, 18.568], [9.746, 7.28, 18.702], [8.252, 8.55, 13.272], [4.478, 2.597, 13.832], [9.38, 9.716, 13.812], [1.843, 0.517, 14.958], [4.42, 0.62, 15.321], [5.168, 9.542, 15.438], [8.209, 7.528, 17.942], [6.338, 9.622, 16.811], [2.413, 3.432, 12.835], [0.229, 8.612, 14.013], [2.449, 9.039, 13.822], [5.739, 8.796, 13.961], [5.896, 5.869, 14.98], [1.557, 6.475, 14.087], [0.041, 1.707, 14.997], [7.692, 4.322, 15.297], [8.87, 4.753, 14.072]]}, "structure_after_r2SCAN": {"cell_angstrom": [10.5, 10.5, 28.0], "elements": "Si O Si O O Si Si O Si O O O O Si O Si O O O O Si O Si O O Si Si Si O O O O Si O O Si O O O Si O O O Si O Si O O O O O O O Si Si O O O O O O O Si Si Si O Si O O Si O O O Hf O O O Hf Hf O Hf O O O O O O O O O O Hf O O O Hf O O O Hf O O O O O Hf O O O Hf O Hf O Hf Hf O Hf O O O O O Hf Hf O Hf Hf O O O Hf O Hf Hf O O Hf O O O Hf O Hf Hf O O Ca Al O O Al Al O O O Ca O Ca O Ca O Al", "tags": "000011000110111111111010000111101010110101001101010011001110000000001100122111212212122122211111112122112221221221221211122211112212211221222111111111111111111111", "positions_angstrom": [[4.75, 7.036, 8.521], [2.42, 5.132, 5.776], [0.911, 1.338, 6.04], [9.968, 1.146, 5.271], [8.236, 1.126, 11.818], [7.283, 5.628, 9.188], [4.015, 5.354, 6.153], [6.361, 6.863, 8.731], [9.177, 10.267, 5.704], [10.172, 7.627, 9.636], [6.727, 9.352, 11.153], [8.077, 5.046, 7.874], [2.975, 1.742, 11.348], [6.967, 8.208, 12.358], [6.44, 4.653, 10.213], [0.12, 6.781, 13.473], [2.187, 4.078, 10.456], [9.376, 6.202, 14.327], [4.463, 0.929, 9.245], [1.987, 8.839, 9.437], [1.462, 4.804, 9.19], [4.184, 5.686, 7.762], [3.005, 8.351, 10.642], [8.884, 2.545, 7.986], [4.571, 6.675, 5.365], [6.017, 2.934, 6.128], [1.333, 4.062, 6.369], [6.92, 0.463, 11.116], [2.393, 7.706, 11.922], [8.092, 4.481, 12.357], [6.457, 6.635, 12.201], [9.097, 10.41, 7.344], [1.837, 2.92, 11.522], [2.568, 8.235, 5.384], [3.711, 9.746, 11.174], [8.727, 3.839, 7.013], [10.454, 0.102, 12.437], [7.033, 1.032, 9.6], [7.56, 3.459, 5.924], [9.85, 6.26, 10.456], [10.188, 4.301, 6.376], [5.478, 4.282, 12.73], [1.618, 2.688, 5.534], [0.97, 7.788, 8.737], [1.789, 6.347, 8.814], [9.826, 1.077, 11.327], [4.386, 8.223, 7.461], [0.283, 2.413, 11.433], [6.209, 0.022, 7.38], [9.819, 0.681, 9.764], [0.701, 8.116, 7.202], [10.209, 9.089, 5.184], [10.404, 4.934, 9.659], [4.111, 0.732, 10.795], [6.171, 10.5, 5.75], [0.667, 1.459, 7.64], [8.273, 6.26, 10.289], [5.482, 1.101, 11.691], [4.151, 7.411, 9.952], [5.818, 1.536, 5.289], [7.659, 10.104, 5.174], [1.819, 3.884, 7.89], [4.148, 8.184, 5.838], [5.887, 1.155, 8.49], [1.2, 8.951, 5.898], [4.926, 4.071, 5.736], [9.696, 1.158, 8.23], [5.078, 9.391, 5.249], [10.443, 6.257, 11.94], [6.64, 4.977, 11.834], [1.77, 10.483, 5.91], [5.759, 2.565, 7.699], [4.948, 7.146, 18.526], [4.946, 1.944, 21.985], [0.946, 8.948, 20.396], [4.364, 1.719, 17.312], [4.235, 9.307, 17.525], [5.994, 8.919, 18.315], [7.612, 7.194, 20.882], [2.098, 5.342, 16.653], [4.948, 5.443, 21.984], [3.803, 0.195, 22.407], [7.219, 1.845, 16.703], [6.245, 7.193, 22.354], [3.677, 3.746, 15.126], [0.948, 5.446, 20.396], [6.196, 8.947, 20.398], [10.305, 3.748, 14.607], [0.993, 3.694, 22.351], [8.722, 1.944, 20.593], [8.724, 5.445, 20.591], [3.547, 3.628, 17.167], [7.419, 7.38, 18.747], [9.721, 1.839, 16.567], [1.908, 2.267, 16.594], [6.13, 5.479, 18.257], [9.318, 8.67, 16.98], [1.99, 0.258, 18.524], [9.052, 3.695, 22.404], [0.944, 5.369, 18.336], [6.193, 1.946, 20.398], [3.804, 7.195, 22.406], [4.357, 7.732, 15.306], [2.161, 7.144, 18.764], [0.943, 1.943, 20.394], [10.198, 1.943, 21.981], [3.802, 3.695, 22.409], [9.036, -0.088, 14.794], [6.244, 3.693, 22.354], [10.2, 8.944, 21.985], [7.447, 3.616, 18.629], [10.197, 5.443, 21.982], [0.996, 0.196, 22.353], [8.463, 3.501, 16.732], [2.361, 3.695, 20.88], [3.474, 8.945, 20.594], [3.013, 0.257, 16.469], [6.196, 5.444, 20.397], [1.909, 8.704, 16.682], [9.994, 0.145, 18.273], [2.168, 3.676, 18.782], [9.054, 0.196, 22.409], [4.948, 8.945, 21.983], [7.611, 0.195, 20.883], [4.758, 5.422, 16.771], [0.612, 8.882, 18.175], [1.727, 4.386, 14.739], [7.82, 5.642, 17.031], [3.471, 1.945, 20.596], [3.475, 5.444, 20.594], [6.065, 2.017, 18.313], [6.244, 0.196, 22.356], [2.36, 0.194, 20.879], [3.49, 7.319, 17.108], [4.984, 3.782, 18.603], [8.723, 8.945, 20.6], [2.363, 7.194, 20.88], [7.07, 0.175, 18.729], [9.054, 7.192, 22.408], [0.995, 7.196, 22.352], [7.61, 3.694, 20.88], [10.164, 3.887, 17.953], [8.532, 0.068, 16.691], [0.645, 1.901, 18.137], [10.166, 6.886, 18.333], [8.54, 8.345, 12.581], [4.478, 2.384, 13.5], [9.562, 9.42, 13.438], [1.905, 0.207, 14.876], [4.502, 0.089, 15.049], [5.486, 9.157, 15.14], [8.658, 7.124, 17.488], [6.748, 9.239, 16.444], [2.116, 3.305, 13.062], [0.341, 8.326, 13.843], [2.555, 8.746, 13.831], [6.18, 8.756, 13.634], [5.488, 5.59, 14.573], [1.548, 6.132, 14.02], [0.235, 1.47, 14.451], [7.591, 4.046, 15.037], [8.824, 4.592, 13.923]]}, "run_times": ["melt and quench of 2 cells with the learned potential PET-MAD, 64 runs (162 atoms): 1,917 to 4,628 s each on 4 vCPUs (AMD EPYC, Intel Xeon).", "r²SCAN relaxation, 128 runs (162 atoms): 103 to 1,247 s each on 16 vCPUs (AMD EPYC, Intel Xeon).", "HSE06 single point, 4 runs (162 atoms): 404 to 486 s each on 16 vCPUs (AMD EPYC)."]}